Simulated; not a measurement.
{"formula": "BaAu2SnS4", "space_group": "C222_1", "property": "point defect", "of": {"defect": "La on Ba's site"}, "method": {"name": "HSE06 supercell at one k-point, with the atoms held where r²SCAN+rVV10 left them after a search in PBEsol, and corrected for its size", "program": "VASP 6.6.1, with our DFT code for the band gap and the permittivities, and pydefect 0.10.1 for the correction", "known_error": "Twenty donors' levels were 0.13 eV from measured ones on average, but the eight deeper than 0.1 eV were 0.3 off and the worst 1.2."}, "notes": ["Charges from +1 to −1 were calculated, in a supercell of 48 atoms whose images lie 11.0 Å apart. There, at one mean-value k-point, away from Γ, VASP relaxed twelve defect structures with PBEsol, and then, with r²SCAN+rVV10, the best at each charge that the defect held. A relaxation stops, often at its first step in the second functional, once it is predicted to gain under 4 meV more in the first or 8 meV in the second, and that gain is counted. One that runs out of steps may have up to 50 meV left. The size correction (after Kumagai and Oba) uses a static permittivity of 9.9 to 13.0 by axis.", "Where La has a partly filled d or f shell, its levels are less sure, since its structures and spins come from semilocal functionals, and a hybrid too can misplace such a shell.", "This La has its usual valence at a charge of +1, so at −1 the last electrons may be trapped on the host's atoms beside it. Only the nearest neighbours are listed, so longer bonds may be left out."], "caution": "The crystal's structure or ground state is in some doubt; see the notes after the results.", "structure": {"cell": {"a": 6.709, "b": 10.991, "c": 10.955}, "sites": [["Ba", "4b", 0, 0.2201, 0.25], ["Au", "8c", 0.003, 0.0932, 0.5971], ["Sn", "4a", 0.499, 0, 0], ["S", "8c", 0.2152, 0.3222, 0.0055], ["S", "8c", 0.2137, 0.4885, 0.3202]], "relaxed_in": "r²SCAN+rVV10", "starting_structure": "a calculated one from the Open Quantum Materials Database"}, "values": {"host_band_gap_eV": 1.48, "stable_charges": [1, -1], "transition_levels": [{"charges": "+1/-1", "above_valence_band_eV": 1.26, "below_conduction_band_eV": 0.22}]}, "ground_state": {"method": "r²SCAN+rVV10", "program": "our DFT code", "energy_above_hull_meV_per_atom": 0, "magnetic_order": "none"}, "notes_on_the_results": {"notes": ["VASP then ran HSE06 on four of the defect's structures and on the perfect cell, with the atoms held. Those are the states that were stable in r²SCAN or might become so, with any other spin that lay lowest in PBEsol but that neither of the two could hold, and the hybrid hasn't tested any other charge. The valence-band top is the perfect cell's highest level, moved by r²SCAN's step from its k-point to the true top, and the gap of 1.5 eV is HSE06's by our DFT code. These values leave out spin–orbit coupling, which narrows the ground state's gap by 0.08 eV.", "As the Fermi level rises through the gap, the defect's charge goes from +1 to −1. (+1/−1) lies 1.26 eV above the valence-band top and 0.22 eV below the conduction-band bottom. It takes more than one electron at once (negative U), and there the charge 0 lies 0.18 eV higher by a hydrogen-like estimate.", "Counting from the valence-band top, the study from r²SCAN+rVV10's energies, in the same gap, has (+1/−1) at 1.15 eV.", "At a charge of +1, it has 8 S at 3.03 to 3.32 Å and 2 Au at 3.77 Å, where Ba had 8 S at 3.24 to 3.42 Å and 2 Au at 3.83 Å. At a charge of −1, it has 8 S at 2.85 to 3.34 Å and 2 Au at 3.84 to 3.94 Å, where Ba had 8 S at 3.24 to 3.42 Å and 2 Au at 3.83 Å, and one S atom has moved 1.1 Å off its site.", "The remaining notes are on the crystal's structure and ground state.", "At its size, the gap in r²SCAN+rVV10 is typically 20 to 40% too narrow, by our tests, and can be under half the real one."]}, "run_times": {"this_property": ["Our DFT code, r²SCAN single point, 2 runs (16 atoms): 16 s (32 k-points) and 35 s (108 k-points) on 4 vCPUs (AMD EPYC).", "Our DFT code, r²SCAN single point with band energies (16 atoms, 32 k-points, bands at 54 k-points): 18 s on 16 vCPUs (AMD EPYC).", "Our DFT code, r²SCAN single point with band energies, 2 runs (16 atoms): 30 s (63 k-points, bands at 4 k-points) and 47 s (32 k-points, bands at 8 k-points) on 4 vCPUs.", "Our DFT code, HSE06 single point with band energies (16 atoms, 63 k-points, bands at 1 k-point): 1.9 min on 32 vCPUs (AMD EPYC).", "Our DFT code, r²SCAN DFPT Γ-point phonons, permittivity and Born charges with their ground state (16 atoms, 75 k-points, further k-points of its own for the field's response): 2.8 min on 16 vCPUs (AMD EPYC).", "pydefect, finite-size charge corrections, 18 runs: 2 to 4 s each on 4 vCPUs, summing to 47 s.", "Its runs, timed or not, include those on the perfect crystal, and the semilocal search for the defect's structures."]}}